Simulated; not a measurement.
{"formula": "Rb2PbCdCl6", "space_group": "Fm-3m", "property": "electric field gradients and quadrupole couplings", "method": {"name": "r²SCAN+rVV10", "program": "dft", "known_error": "In our tests on 74 crystals, 83 quadrupole couplings of various elements lay typically 10% from the measured ones, and within 25% four times in five, though small ones can be far off."}, "notes": ["The gradients are for atoms at rest. Vzz is the tensor's principal value of largest size. A coupling is the size of eQVzz/h, for the isotope's tabulated quadrupole moment Q (Stone, IAEA, INDC(NDS)-0833, 2021).", "Spin–orbit coupling is left out, which can move the gradients at and beside Pb. In our tests it moved some heavy elements' by next to nothing, and Bi's in Bi₂Se₃ by over half.", "The remaining notes are on the crystal's structure and ground state.", "Without spin–orbit coupling, the gap in r²SCAN+rVV10 of a halide of Tl or Pb is typically about 10% too narrow.", "With spin–orbit coupling a gap in r²SCAN+rVV10 is usually too narrow, so it needn't be nearer the real one than the gap without."], "structure": {"cell": {"a": 10.778}, "sites": [["Rb", "8c", 0.25, 0.25, 0.25], ["Pb", "4a", 0, 0, 0], ["Cd", "4b", 0.5, 0.5, 0.5], ["Cl", "24e", 0.2598, 0, 0]], "relaxed_in": "r²SCAN+rVV10", "starting_structure": "a calculated one from the Alexandria database"}, "values": {"sites": {"Rb": {"Vzz_1e21_V_per_m2": 0.0}, "Pb": {"Vzz_1e21_V_per_m2": 0.0}, "Cd": {"Vzz_1e21_V_per_m2": 0.0}, "Cl": {"Vzz_1e21_V_per_m2": 9.46, "asymmetry": 0.0, "Vzz_axis": "along ⟨100⟩ (along its bonds to Cd and Pb)", "isotope": "35Cl", "quadrupole_coupling_size_MHz": 18.7, "highest_NQR_line_MHz": 9.35}}}, "ground_state": {"method": "r²SCAN+rVV10", "program": "dft", "energy_above_hull_meV_per_atom": 56, "magnetic_order": "none"}, "notes_on_the_results": {"notes": ["Among the atoms of Cl, Vzz lies along 3 different directions.", "By Löwdin's projections, Cl's p orbital along the axis of Vzz holds 1.76 electrons, and the two across it 1.95 each on average. These counts move charge from anions to cations, so they compare only between sites with like neighbours, and to about 0.03 electron. In our tests an imbalance of under 0.2 electron followed the gradient poorly."]}, "run_times": {"this_property": ["r²SCAN+rVV10 single point with electric field gradients (10 atoms, 5×5×5 k-mesh): 21 s on 4 vCPUs (Intel Xeon).", "r²SCAN+rVV10 single point (10 atoms, 5×5×5 k-mesh): 22 s on 4 vCPUs (Intel Xeon).", "Together these used 2.9 vCPU-minutes."]}}